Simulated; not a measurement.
{"formula": "Cs3AlF6", "space_group": "R-3", "property": "band gap", "method": {"name": "HSE06, without phonons or spin–orbit coupling, but for the values that name the coupling", "program": "dft"}, "notes": ["Coordinates of k are in the reciprocal axes of the conventional cell."], "values": {"band_gap_eV": 8.57, "gap_type": "indirect", "valence_top_at": "zone-boundary point k = (0.5, 0, 0.5)", "conduction_bottom_at": "Γ", "least_direct_gap_eV": 8.62, "least_direct_gap_at": "Γ", "band_gap_with_spin_orbit_eV": 8.56}, "structure": {"cell": {"a": 6.594, "c": 15.84}, "sites": [["Cs", "3a", 0, 0, 0], ["Cs", "6c", 0, 0, 0.2517], ["Al", "3b", 0, 0, 0.5], ["F", "18f", 0.0758, 0.504, 0.233]], "relaxed_in": "r²SCAN", "starting_structure": "a calculated one from the Open Quantum Materials Database"}, "ground_state": {"method": "r²SCAN", "program": "dft", "energy_above_hull_meV_per_atom": 8, "band_gap_eV": 7.38, "magnetic_order": "none"}, "notes_on_the_results": {"notes": ["The gap with spin–orbit coupling is HSE06's, less the 0.01 eV that the coupling takes from the gap in r²SCAN on this structure.", "The remaining notes are on the crystal's structure and ground state.", "The crystal lies 8 meV per atom above another structure of this formula, one built by analogy with a form of K₃AlF₆, in space group I4/m."], "on_the_method": {"known_error": "In our tests on 19 halides to which it gave over 6 eV, HSE06 was 2 eV narrower than the measured gap on average."}}, "run_times": {"this_property": ["HSE06 single point with band energies (10 atoms, 3×3×3 k-mesh, bands at 3 k-points): 10 s on 16 vCPUs (AMD EPYC).", "r²SCAN+SOC single point with band energies (10 atoms, 4×4×4 k-mesh, with a search for the band edges over many further k-points): 6 s on 16 vCPUs (AMD EPYC).", "Together these used 4.3 vCPU-minutes.", "Of these, the runs added for a study of the band edges with spin–orbit coupling (methods run: r²SCAN+SOC) used 96 vCPU-seconds.", "A calculation may also rest on runs that weren't added for it."]}}